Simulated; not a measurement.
{"formula": "C8H16Br4S4Sn", "space_group": "Cmcm", "property": "Mössbauer parameters", "of": {"nucleus": "119Sn"}, "method": {"name": "r²SCAN+rVV10", "program": "dft", "known_error": "In our tests its isomer shifts missed 27 measured ones by 0.12 mm/s on average, and its splittings were typically a quarter off, and too large for tin(II)."}, "notes": ["The parameters are for atoms at rest. Velocities are for the γ ray of 23.87 keV. The splitting has the sign of eQVzz, for the excited level's tabulated quadrupole moment Q of −132 mb (Stone, IAEA, INDC(NDS)-0833, 2021).", "The isomer shift is against CaSnO₃ or SnO₂, from the density at the nucleus by a straight line that is fitted to the measured shifts of 27 sites. How well it ranks similar crystals hasn't been tested.", "Spin–orbit coupling is left out, which can move the gradients at and beside Sn. In our tests it moved some heavy elements' by next to nothing, and Bi's in Bi₂Se₃ by over half.", "The remaining notes are on the crystal's structure and ground state.", "The gap in r²SCAN+rVV10 is typically 20 to 30% too narrow, by our tests."], "structure": {"cell": {"a": 10.409, "b": 8.248, "c": 19.644}, "sites": [["Sn", "4c", 0, 0.1783, 0.25], ["C", "16h", 0.134, 0.4029, 0.1046], ["C", "16h", 0.1769, 0.4467, 0.566], ["H", "16h", 0.0982, 0.3798, 0.5425], ["H", "16h", 0.1055, 0.3036, 0.0711], ["H", "16h", 0.2125, 0.3623, 0.1371], ["H", "16h", 0.2248, 0.3642, 0.6009], ["S", "8e", 0.2085, 0, 0], ["S", "8f", 0, 0.4414, 0.162], ["Br", "8f", 0, 0.017, 0.648], ["Br", "8g", 0.2484, 0.1958, 0.25]], "relaxed_in": "r²SCAN+rVV10", "starting_structure": "a measured one from the Crystallography Open Database"}, "values": {"sites": {"Sn": {"isomer_shift_mm_per_s": 1.18, "quadrupole_splitting_mm_per_s": -0.45, "Vzz_1e21_V_per_m2": 4.97, "asymmetry": 0.79, "Vzz_axis": "along b"}}}, "ground_state": {"method": "r²SCAN+rVV10", "program": "dft", "energy_above_hull_meV_per_atom": 46, "magnetic_order": "none"}, "notes_on_the_results": {"notes": ["By Löwdin's projections, Sn's valence shell holds 1.21 s and 1.91 p electrons, of which the p orbital along the axis of Vzz holds 0.63 electrons, and the two across it 0.64 each on average. These counts move charge from anions to cations, so they compare only between sites with like neighbours, and to about 0.03 electron. In our tests an imbalance of under 0.2 electron followed the gradient poorly. In a few test crystals an s electron was worth about +3.6 mm/s of shift, and a p electron −0.4."]}, "run_times": {"this_property": ["r²SCAN+rVV10 single point with electric field gradients (66 atoms, 48 k-points): 19 s on 16 vCPUs (AMD EPYC).", "r²SCAN+rVV10 single point (66 atoms, 48 k-points): 29 s on 16 vCPUs (AMD EPYC).", "Together these used 13 vCPU-minutes."]}}